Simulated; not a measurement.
{"formula": "AgTaO(SeO3)2", "space_group": "Cmcm", "property": "quasiparticle band gap", "method": {"name": "G₀W₀ from r²SCAN with the DFT code's correction for the incomplete basis, without phonons or spin–orbit coupling, but for the values that name the coupling", "program": "The DFT code, with the basis correction from", "known_error": "In our tests on 29 compounds of Ag, G₀W₀ from r²SCAN with the basis correction and the self-energy's diagonal alone missed 16 measured band gaps by 0.2 eV on average (by 7% in the median) and by 0.4 at worst, and was too wide in 4 and too narrow in 12. It lay from 0.27 eV below to 0.70 eV above the 13 measured optical gaps, which excitons can lower, and differed from them by 9% in the median. Spin–orbit coupling was included in those tests."}, "notes": ["For the gap with spin–orbit coupling, each band edge is moved as the coupling moves it in r²SCAN.", "Excitons absorb light below this gap: by some tens of meV in a covalent semiconductor, by up to several tenths of an eV in an oxide, and by 1 to 4 eV where molecular ions or separate groups, such as NO₂⁻ or VO₄³⁻, hold them.", "Coordinates of k are in the reciprocal axes of the conventional cell."], "structure": {"cell": {"a": 10.675, "b": 7.766, "c": 7.28}, "sites": [["Ag", "4a", 0, 0, 0], ["Ta", "4b", 0, 0.5, 0], ["Se", "8g", 0.2128, 0.2368, 0.25], ["O", "4c", 0, 0.5838, 0.25], ["O", "8g", 0.1469, 0.0425, 0.25], ["O", "16h", 0.1317, 0.3291, 0.0656]], "relaxed_in": "r²SCAN+rVV10", "starting_structure": "a measured one from the Crystallography Open Database"}, "values": {"band_gap_eV": 4.61, "gap_type": "direct, or nearly so", "valence_top_at": "zone-boundary point k = (0.5, 0.5, 0)", "conduction_bottom_at": "zone-boundary point k = (0.5, 0.5, 0)", "least_direct_gap_eV": 4.61, "numerical_error_eV": 0.25, "quasiparticle_weight_at_valence_top": 0.76, "quasiparticle_weight_at_conduction_bottom": 0.8, "gap_between_the_same_states_in_r²SCAN_eV": 2.51, "gap_between_the_same_states_with_bare_exchange_eV": null, "band_gap_with_spin_orbit_eV": 4.51, "gap_type_with_spin_orbit": "indirect, but nearly direct", "conduction_bottom_with_spin_orbit_at": "zone-boundary point k = (1, 0, 0)", "least_direct_gap_with_spin_orbit_eV": 4.53}, "measured": ["Measured: band gap 3.55 eV (powder, 295 K, diffuse reflectance)."], "ground_state": {"method": "r²SCAN+rVV10", "program": "dft", "energy_above_hull_meV_per_atom": 0, "band_gap_eV": 2.51, "band_gap_with_spin_orbit_eV": 2.4, "magnetic_order": "none"}, "notes_on_the_results": {"notes": ["G₀W₀ starts from r²SCAN without rVV10, whose gap on this structure is 2.51 eV.", "Other k-points, in another valley or along a flat band, lie so near an edge in energy that whether the gap is direct is too close to tell. Taken at face value, the valence band is 0.01 eV lower at a point near k = (0, 0.5, 0) than at the zone-boundary point k = (0.5, 0.5, 0), and the conduction band is 0.04 eV higher at the zone-boundary point k = (1, 0, 0) than at the zone-boundary point k = (0.5, 0.5, 0).", "On 27 k-points, with the screening and the empty bands cut off at 100 eV, G₀W₀'s gap is an unconverged 4.19 eV between the final edge states. Extrapolating the mesh, from 8 and 27 points, changes that by 0.00 eV. The DFT code's own correction for the incomplete basis, taken from two further runs on that finer mesh, one without it and one with it and with the program's own choice of bands and screening cutoff, changes it by +0.42 eV. An edge lies between the mesh's points, where the correction is interpolated. The numerical error is about ±0.25 eV, mostly from the basis. The basis's share of that error isn't measured for this crystal, but is taken as 40% of the correction, and at least 0.25 eV.", "An edge lies at a k-point that only the coarser mesh has, so the gap with bare exchange isn't given.", "The compact d levels of Ag converge very slowly with the basis in GW, so where they form a band edge, the gap rests on the DFT code's correction for that basis, and may be off by a few tenths of an eV.", "As is usual, this G₀W₀ takes only the self-energy's diagonal, and linearises the quasiparticle equation. The weights Z are from the runs without the basis correction.", "The DFT code gives the quasiparticle levels and their correction for the basis, and our own scripts extrapolate them in k-points and interpolate them onto a denser mesh of k-points."]}, "run_times": {"this_property": ["G₀W₀@r²SCAN quasiparticle energies with their ground state (22 atoms, 8 k-points, 791 bands, 100 eV screening cutoff): 40 s on 4 vCPUs (AMD EPYC).", "G₀W₀@r²SCAN quasiparticle energies with their ground state (22 atoms, 3×3×3 k-mesh, 791 bands, 100 eV screening cutoff): 25 s on 16 vCPUs (AMD EPYC).", "r²SCAN+rVV10 single point with band energies (22 atoms, 36 k-points, bands at 8 k-points): 15 s on 4 vCPUs (AMD EPYC).", "G₀W₀@r²SCAN quasiparticle energies without the basis correction, with their ground state (22 atoms, 3×3×3 k-mesh, 791 bands, 100 eV screening cutoff): 2.5 min on 4 vCPUs (Intel Xeon).", "G₀W₀@r²SCAN quasiparticle energies with the basis correction, with their ground state (22 atoms, 3×3×3 k-mesh, 530 bands, 100 eV screening cutoff): 2.8 min on 4 vCPUs (Intel Xeon).", "r²SCAN single point, 2 runs (22 atoms): 14 s (36 k-points) and 23 s (128 k-points) on 4 vCPUs (AMD EPYC).", "r²SCAN single point with band energies (22 atoms, 36 k-points, bands at 53 k-points): 12 s on 16 vCPUs (AMD EPYC).", "r²SCAN single point with band energies (22 atoms, 36 k-points, bands at 21 k-points): 20 s on 4 vCPUs (AMD EPYC).", "r²SCAN+SOC single point with band energies (22 atoms, 36 k-points, with a search for the band edges over many further k-points): 21 s on 16 vCPUs (AMD EPYC).", "Together these used 44 vCPU-minutes."]}}